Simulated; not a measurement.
{"formula": "BaAuSF", "space_group": "Cmme", "property": "dielectric response", "method": {"name": "r²SCAN perturbation theory, at 0 K", "program": "dft", "known_error": "In our tests against measurements, in r²SCAN, electronic permittivities over 5, in transition metals' compounds, were typically 16% too high (12 crystals), and static ones under 20 in those compounds were 13% off (10, mostly measured at room temperature)."}, "notes": ["The indices and the reflectance, at normal incidence, hold well below the gap and above the vibrations, and the polarisability is by Clausius and Mossotti's relation. A single permittivity is a mean over directions, and the single index and the reflectance follow from the mean electronic permittivity. The principal indices are listed lowest first, and the birefringence is their spread.", "Tensors have x along a and y in the plane of a and b, and a Born tensor is that of the atom at its site's listed position, with a row for each direction of the field.", "The listed frequencies are harmonic, at Γ and transverse, with each degenerate set given once. Stability away from Γ wasn't calculated.", "The values leave out spin–orbit coupling.", "The remaining notes are on the crystal's structure and ground state.", "In our tests on compounds of Rh, Ir, Pd, Pt or Au with oxygen or a halogen, the gap in r²SCAN was typically 30 to 50% narrower than HSE06's, which may itself be too wide.", "With spin–orbit coupling a gap in r²SCAN is usually too narrow, so it needn't be nearer the real one than the gap without."], "caution": "Some of these results are doubtful; see the notes after them.", "values": {"static_permittivity": 10.9, "electronic_permittivity": 5.06, "ionic_permittivity": 5.79, "refractive_index": 2.25, "principal_refractive_indices": [2.01, 2.263, 2.454], "birefringence": 0.444, "reflectance_below_the_gap": 0.148, "electronic_polarisability_Å3_per_formula_unit": 12.2, "static_permittivity_tensor": [[11.9, 0, 0], [0, 9.99, 0], [0, 0, 10.7]], "electronic_permittivity_tensor": [[6.02, 0, 0], [0, 5.12, 0], [0, 0, 4.04]], "born_charges_e": [{"site": "Ba", "mean": 2.93, "tensor": [[2.8, 0, 0], [0, 2.64, 0], [0, 0, 3.35]]}, {"site": "Au", "mean": 0.47, "tensor": [[0.72, 0, 1.18], [0, 0.51, 0], [0.55, 0, 0.18]]}, {"site": "S", "mean": -1.72, "tensor": [[-2.06, 0, 0], [0, -1.74, 0], [0, 0, -1.35]]}, {"site": "F", "mean": -1.68, "tensor": [[-1.46, 0, 0], [0, -1.42, 0], [0, 0, -2.17]]}], "infrared_active_frequencies_cm-1": [41, 58, 72, 78, 80, 164, 198, 203, 242, 290, 326], "permittivity_that_each_adds": [0.26, 0.91, 0.02, 0.01, 1.09, 0.6, 0.76, 0.77, 1.1, 0.27, 0.0], "other_optical_frequencies_cm-1": [60, 72, 83, 132, 138, 205, 242, 242, 279, 322], "highest_polar_longitudinal_frequency_cm-1": 331}, "structure": {"cell": {"a": 6.247, "b": 6.217, "c": 9.185}, "sites": [["Ba", "4g", 0, 0.25, 0.3389], ["Au", "4e", 0.25, 0.25, 0], ["S", "4g", 0, 0.25, 0.8078], ["F", "4b", 0.25, 0, 0.5]], "relaxed_in": "r²SCAN", "starting_structure": "a guess, made by putting other elements into another crystal's structure, and relaxing or resizing it with learned potentials"}, "ground_state": {"method": "r²SCAN", "program": "dft", "energy_above_hull_meV_per_atom": 0, "magnetic_order": "none"}, "notes_on_the_results": {"notes": ["The k-mesh may be coarse for the vibrations. It wasn't refined further, since a small error in their forces would change the static permittivity by under 4%.", "Of the 5.79 that the ions add to the mean permittivity, 1.10 comes from the vibration at 242 cm⁻¹ (kinetic energy 75% F and 11% S), 1.09 from that at 80 cm⁻¹ (55% Ba and 36% Au) and 0.91 from that at 58 cm⁻¹ (52% Ba and 37% Au). The lowest vibration that adds 0.1 or more is at 41 cm⁻¹ (49% Ba and 45% Au), and adds 0.26. The polar vibrations' mean frequency, weighted by what each adds and taken over inverse squares, is 92 cm⁻¹.", "The lowest optical vibration's kinetic energy is 49% Ba and 45% Au, and the highest one's 67% S, 17% F and 15% Au.", "The structure's symmetry forbids piezoelectricity."]}, "run_times": {"this_property": ["r²SCAN DFPT Γ-point phonons, permittivity and Born charges with their ground state (8 atoms, 72 k-points, further k-points of its own for the field's response): 55 s on 16 vCPUs (AMD EPYC)."]}}